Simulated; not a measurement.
{"formula": "Ba2GeF8", "space_group": "C2/m", "property": "band gap under pressure", "method": {"name": "r²SCAN, from cells of slightly less and more volume with the shape and atoms relaxed, at 0 K", "program": "dft", "known_error": "In our tests of r²SCAN on nine mostly stiff crystals without moments, the gap's dE/d ln V was on average 1.0 eV from the measured one and its dE/dP 7 meV per GPa, though a soft crystal's error per GPa can be many times that."}, "notes": ["The remaining notes are on the crystal's structure and ground state.", "The gap of a halide in r²SCAN is typically 25 to 35% too narrow, by our tests."], "caution": "Some of these results are doubtful; see the notes after them.", "values": {"gap_slope_with_pressure_meV_per_GPa": 48.1, "gap_slope_with_log_volume_eV": -2.25, "least_direct_gap_slope_with_log_volume_eV": -2.07, "hydrostatic_bulk_modulus_GPa": 46.9}, "structure": {"cell": {"a": 6.27, "b": 15.02, "c": 4.662, "beta": 130.12}, "sites": [["Ba", "4g", 0, 0.339, 0], ["Ge", "2a", 0, 0, 0], ["F", "4h", 0, 0.2421, 0.5], ["F", "4i", 0.2245, 0, 0.8837], ["F", "8j", 0.2138, 0.0869, 0.3311]], "relaxed_in": "r²SCAN", "starting_structure": "a calculated one from the Alexandria database"}, "ground_state": {"method": "r²SCAN", "program": "dft", "energy_above_hull_meV_per_atom": 19, "band_gap_eV": 7.1, "magnetic_order": "none"}, "notes_on_the_results": {"notes": ["With 2% less and more volume (steps of 0.02 in ln V), and the shape and atoms relaxed, the pressure changes by +0.99 and −0.89 GPa, which is a bulk modulus of 46.9 GPa. Each 1% of volume changes a by 0.46%, b by 0.47% and c by 0.42%, and the angles too.", "The r²SCAN gap changes by +45 meV when squeezed and by −45 meV when stretched, so dE/d ln V is −2.25 eV and dE/dP is 48.1 meV per GPa.", "The least direct gap changes by +41 meV when squeezed and by −42 meV when stretched, so its dE/d ln V is −2.07 eV and its dE/dP is 44.2 meV per GPa.", "Its elastic constants didn't settle whether the structure is mechanically stable, and these results are for it with its symmetry kept."]}, "run_times": {"this_property": ["r²SCAN relaxation in a fixed cell, 9 runs (11 atoms, 216 k-points): from 9 s (1 step) to 17 s (4 steps) on 16 vCPUs (AMD EPYC), summing to 1.9 min.", "r²SCAN single point with band energies, 3 runs (11 atoms, 60 k-points, bands at 71 k-points): 14 to 16 s each on 4 vCPUs (AMD EPYC), summing to 45 s.", "Together these used 33 vCPU-minutes."]}}